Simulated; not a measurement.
{"formula": "SrP2", "space_group": "P2_1/c", "property": "shifts of the vibrations at Γ with pressure", "method": {"name": "harmonic modes at Γ, from force constants by perturbation theory in r²SCAN, in cells with 2% less and more volume, with the shape and atoms relaxed", "program": "The DFT code, with our own scripts for the modes and their slopes", "known_error": "In our tests on 14 insulators without moments, half of 62 measured slopes, all under 10 cm⁻¹ per GPa, were met within 0.4, and nine in ten within 1.1."}, "notes": ["A Grüneisen parameter is −d ln ν/d ln V, and a slope is that times the frequency over the bulk modulus, both at zero pressure and 0 K.", "In our tests, two codes' Grüneisen parameters differed by up to 0.15 for lines above 170 cm⁻¹, and mostly by up to 0.4 for those from 90 to 150, and none under 90 was compared. For a line near 90 cm⁻¹ that pressure softens fast, they were −5.9 and −4.4.", "Polar modes are taken at their transverse frequencies.", "The cell's angles change too, so the axes' changes needn't add up to the volume's."], "values": {"highest_mode_slope_cm-1_per_GPa": 10.1, "highest_mode_gruneisen_parameter": 0.98, "least_gruneisen_parameter_of_modes_from_50_cm-1": -3.7, "modes": [{"frequency_cm-1": 52, "symmetry": "Ag", "allowed_in": "Raman", "gruneisen_parameter": 1.0, "slope_cm-1_per_GPa": 1.3, "kinetic_energy_and_motion": "Sr 76%, P 24%"}, {"frequency_cm-1": 54, "symmetry": "Bu", "allowed_in": "infrared", "gruneisen_parameter": -3.7, "slope_cm-1_per_GPa": -4.8, "kinetic_energy_and_motion": "Sr 57%, P 43%"}, {"frequency_cm-1": 65, "symmetry": "Au", "allowed_in": "infrared", "gruneisen_parameter": 0.7, "slope_cm-1_per_GPa": 1.2, "kinetic_energy_and_motion": "Sr 60%, P 40%"}, {"frequency_cm-1": 68, "symmetry": "Ag", "allowed_in": "Raman", "gruneisen_parameter": 1.0, "slope_cm-1_per_GPa": 1.6, "kinetic_energy_and_motion": "Sr 67%, P 33%"}, {"frequency_cm-1": 75, "symmetry": "Au", "allowed_in": "infrared", "gruneisen_parameter": 0.9, "slope_cm-1_per_GPa": 1.7, "kinetic_energy_and_motion": "Sr 85%, P 15%"}, {"frequency_cm-1": 77, "symmetry": "Au", "allowed_in": "infrared", "gruneisen_parameter": 1.5, "slope_cm-1_per_GPa": 2.8, "kinetic_energy_and_motion": "Sr 86%"}, {"frequency_cm-1": 77, "symmetry": "Bg", "allowed_in": "Raman", "gruneisen_parameter": 1.2, "slope_cm-1_per_GPa": 2.2, "kinetic_energy_and_motion": "Sr 90%"}, {"frequency_cm-1": 82, "symmetry": "Bu", "allowed_in": "infrared", "gruneisen_parameter": 1.7, "slope_cm-1_per_GPa": 3.4, "kinetic_energy_and_motion": "Sr 67%, P 33%"}, {"frequency_cm-1": 82, "symmetry": "Ag", "allowed_in": "Raman", "gruneisen_parameter": 1.6, "slope_cm-1_per_GPa": 3.3, "kinetic_energy_and_motion": "Sr 80%, P 20%"}, {"frequency_cm-1": 91, "symmetry": "Bg", "allowed_in": "Raman", "gruneisen_parameter": 1.6, "slope_cm-1_per_GPa": 3.6, "kinetic_energy_and_motion": "Sr 81%, P 19%"}, {"frequency_cm-1": 95, "symmetry": "Bu", "allowed_in": "infrared", "gruneisen_parameter": 1.2, "slope_cm-1_per_GPa": 2.6, "kinetic_energy_and_motion": "Sr 94%"}, {"frequency_cm-1": 96, "symmetry": "Au", "allowed_in": "infrared", "gruneisen_parameter": 0.7, "slope_cm-1_per_GPa": 1.7, "kinetic_energy_and_motion": "Sr 74%, P 26%"}, {"frequency_cm-1": 100, "symmetry": "Bg", "allowed_in": "Raman", "gruneisen_parameter": 2.1, "slope_cm-1_per_GPa": 5.1, "kinetic_energy_and_motion": "Sr 76%, P 24%"}, {"frequency_cm-1": 108, "symmetry": "Au", "allowed_in": "infrared", "gruneisen_parameter": 1.2, "slope_cm-1_per_GPa": 3.0, "kinetic_energy_and_motion": "Sr 84%, P 16%"}, {"frequency_cm-1": 114, "symmetry": "Bu", "allowed_in": "infrared", "gruneisen_parameter": 1.5, "slope_cm-1_per_GPa": 4.2, "kinetic_energy_and_motion": "Sr 93%"}, {"frequency_cm-1": 116, "symmetry": "Ag", "allowed_in": "Raman", "gruneisen_parameter": 2.8, "slope_cm-1_per_GPa": 7.9, "kinetic_energy_and_motion": "P 82%, Sr 18%"}, {"frequency_cm-1": 128, "symmetry": "Bg", "allowed_in": "Raman", "gruneisen_parameter": 1.7, "slope_cm-1_per_GPa": 5.3, "kinetic_energy_and_motion": "P 84%, Sr 16%"}, {"frequency_cm-1": 131, "symmetry": "Au", "allowed_in": "infrared", "gruneisen_parameter": 1.2, "slope_cm-1_per_GPa": 3.9, "kinetic_energy_and_motion": "Sr 57%, P 43%"}, {"frequency_cm-1": 131, "symmetry": "Bu", "allowed_in": "infrared", "gruneisen_parameter": 1.3, "slope_cm-1_per_GPa": 4.3, "kinetic_energy_and_motion": "Sr 68%, P 32%"}, {"frequency_cm-1": 148, "symmetry": "Ag", "allowed_in": "Raman", "gruneisen_parameter": 1.3, "slope_cm-1_per_GPa": 4.6, "kinetic_energy_and_motion": "P 86%"}, {"frequency_cm-1": 153, "symmetry": "Au", "allowed_in": "infrared", "gruneisen_parameter": 1.7, "slope_cm-1_per_GPa": 6.2, "kinetic_energy_and_motion": "P 73%, Sr 27%"}, {"frequency_cm-1": 154, "symmetry": "Bg", "allowed_in": "Raman", "gruneisen_parameter": 1.4, "slope_cm-1_per_GPa": 5.0, "kinetic_energy_and_motion": "P 95%"}, {"frequency_cm-1": 159, "symmetry": "Ag", "allowed_in": "Raman", "gruneisen_parameter": 1.5, "slope_cm-1_per_GPa": 5.6, "kinetic_energy_and_motion": "P 84%, Sr 16%"}, {"frequency_cm-1": 162, "symmetry": "Bg", "allowed_in": "Raman", "gruneisen_parameter": 1.7, "slope_cm-1_per_GPa": 6.7, "kinetic_energy_and_motion": "P 93%"}, {"frequency_cm-1": 162, "symmetry": "Au", "allowed_in": "infrared", "gruneisen_parameter": 1.5, "slope_cm-1_per_GPa": 6.0, "kinetic_energy_and_motion": "P 71%, Sr 29%"}, {"frequency_cm-1": 164, "symmetry": "Bu", "allowed_in": "infrared", "gruneisen_parameter": 1.6, "slope_cm-1_per_GPa": 6.4, "kinetic_energy_and_motion": "P 59%, Sr 41%"}, {"frequency_cm-1": 172, "symmetry": "Bu", "allowed_in": "infrared", "gruneisen_parameter": 1.2, "slope_cm-1_per_GPa": 5.0, "kinetic_energy_and_motion": "P 69%, Sr 31%"}, {"frequency_cm-1": 180, "symmetry": "Bu", "allowed_in": "infrared", "gruneisen_parameter": 0.84, "slope_cm-1_per_GPa": 3.6, "kinetic_energy_and_motion": "P 84%, Sr 16%"}, {"frequency_cm-1": 183, "symmetry": "Ag", "allowed_in": "Raman", "gruneisen_parameter": 1.03, "slope_cm-1_per_GPa": 4.5, "kinetic_energy_and_motion": "P 82%, Sr 18%"}, {"frequency_cm-1": 191, "symmetry": "Au", "allowed_in": "infrared", "gruneisen_parameter": 0.96, "slope_cm-1_per_GPa": 4.4, "kinetic_energy_and_motion": "P 83%, Sr 17%"}, {"frequency_cm-1": 191, "symmetry": "Bg", "allowed_in": "Raman", "gruneisen_parameter": 0.93, "slope_cm-1_per_GPa": 4.3, "kinetic_energy_and_motion": "P 87%"}, {"frequency_cm-1": 220, "symmetry": "Ag", "allowed_in": "Raman", "gruneisen_parameter": 0.99, "slope_cm-1_per_GPa": 5.2, "kinetic_energy_and_motion": "P 93%"}, {"frequency_cm-1": 222, "symmetry": "Bu", "allowed_in": "infrared", "gruneisen_parameter": 0.9, "slope_cm-1_per_GPa": 4.8, "kinetic_energy_and_motion": "P 92%"}, {"frequency_cm-1": 222, "symmetry": "Bg", "allowed_in": "Raman", "gruneisen_parameter": 0.45, "slope_cm-1_per_GPa": 2.4, "kinetic_energy_and_motion": "P 91%"}, {"frequency_cm-1": 224, "symmetry": "Au", "allowed_in": "infrared", "gruneisen_parameter": 0.53, "slope_cm-1_per_GPa": 2.9, "kinetic_energy_and_motion": "P 88%"}, {"frequency_cm-1": 249, "symmetry": "Au", "allowed_in": "infrared", "gruneisen_parameter": 0.41, "slope_cm-1_per_GPa": 2.5, "kinetic_energy_and_motion": "P 90%"}, {"frequency_cm-1": 253, "symmetry": "Bg", "allowed_in": "Raman", "gruneisen_parameter": 0.45, "slope_cm-1_per_GPa": 2.7, "kinetic_energy_and_motion": "P 98%"}, {"frequency_cm-1": 259, "symmetry": "Ag", "allowed_in": "Raman", "gruneisen_parameter": 0.46, "slope_cm-1_per_GPa": 2.9, "kinetic_energy_and_motion": "P 97%"}, {"frequency_cm-1": 259, "symmetry": "Bu", "allowed_in": "infrared", "gruneisen_parameter": 0.4, "slope_cm-1_per_GPa": 2.5, "kinetic_energy_and_motion": "P 94%"}, {"frequency_cm-1": 386, "symmetry": "Au", "allowed_in": "infrared", "gruneisen_parameter": 0.54, "slope_cm-1_per_GPa": 5.0, "kinetic_energy_and_motion": "P 99%; stretches P–P"}, {"frequency_cm-1": 389, "symmetry": "Bu", "allowed_in": "infrared", "gruneisen_parameter": 0.49, "slope_cm-1_per_GPa": 4.6, "kinetic_energy_and_motion": "P 99%; stretches P–P"}, {"frequency_cm-1": 390, "symmetry": "Bg", "allowed_in": "Raman", "gruneisen_parameter": 0.51, "slope_cm-1_per_GPa": 4.8, "kinetic_energy_and_motion": "P 100%; stretches P–P"}, {"frequency_cm-1": 392, "symmetry": "Ag", "allowed_in": "Raman", "gruneisen_parameter": 0.51, "slope_cm-1_per_GPa": 4.8, "kinetic_energy_and_motion": "P 100%; stretches P–P"}, {"frequency_cm-1": 406, "symmetry": "Bu", "allowed_in": "infrared", "gruneisen_parameter": 0.61, "slope_cm-1_per_GPa": 6.0, "kinetic_energy_and_motion": "P 99%; stretches P–P"}, {"frequency_cm-1": 408, "symmetry": "Ag", "allowed_in": "Raman", "gruneisen_parameter": 0.63, "slope_cm-1_per_GPa": 6.2, "kinetic_energy_and_motion": "P 100%; stretches P–P"}, {"frequency_cm-1": 417, "symmetry": "Au", "allowed_in": "infrared", "gruneisen_parameter": 0.98, "slope_cm-1_per_GPa": 9.9, "kinetic_energy_and_motion": "P 100%; stretches P–P"}, {"frequency_cm-1": 419, "symmetry": "Bg", "allowed_in": "Raman", "gruneisen_parameter": 0.96, "slope_cm-1_per_GPa": 9.7, "kinetic_energy_and_motion": "P 100%; stretches P–P"}, {"frequency_cm-1": 422, "symmetry": "Au", "allowed_in": "infrared", "gruneisen_parameter": 0.53, "slope_cm-1_per_GPa": 5.3, "kinetic_energy_and_motion": "P 99%; stretches P–P"}, {"frequency_cm-1": 424, "symmetry": "Bg", "allowed_in": "Raman", "gruneisen_parameter": 0.55, "slope_cm-1_per_GPa": 5.6, "kinetic_energy_and_motion": "P 100%; stretches P–P"}, {"frequency_cm-1": 428, "symmetry": "Bu", "allowed_in": "infrared", "gruneisen_parameter": 0.95, "slope_cm-1_per_GPa": 9.8, "kinetic_energy_and_motion": "P 100%; stretches P–P"}, {"frequency_cm-1": 428, "symmetry": "Ag", "allowed_in": "Raman", "gruneisen_parameter": 0.98, "slope_cm-1_per_GPa": 10.1, "kinetic_energy_and_motion": "P 100%; stretches P–P"}], "bulk_modulus_GPa": 41, "percent_change_of_axes_for_1_percent_of_volume": {"a": 0.33, "b": 0.43, "c": 0.31}}, "structure": {"cell": {"a": 6.152, "b": 11.947, "c": 7.499, "beta": 126.8}, "sites": [["Sr", "2a", 0, 0, 0], ["Sr", "4e", 0.2907, 0.1667, 0.6869], ["P", "4e", 0.1609, 0.6932, 0.3326], ["P", "4e", 0.2912, 0.6319, 0.9345], ["P", "4e", 0.4309, 0.6017, 0.2831]], "relaxed_in": "r²SCAN", "starting_structure": "a calculated one from the Materials Project"}, "ground_state": {"method": "r²SCAN", "program": "dft", "energy_above_hull_meV_per_atom": 0, "magnetic_order": "none"}, "notes_on_the_results": {"notes": ["A separate calculation of its harmonic spectrum, by frozen waves, found no imaginary mode at its own wavevectors.", "The remaining notes are on the crystal's structure and ground state.", "At its size, the gap in r²SCAN is typically 20 to 40% too narrow, by our tests, and can be under half the real one."]}, "run_times": {"this_property": ["r²SCAN relaxation in a fixed cell, 7 runs (18 atoms, 108 k-points): from 19 s (3 steps) to 34 s (6 steps) on 16 vCPUs (AMD EPYC), summing to 2.8 min.", "r²SCAN DFPT Γ-point phonons with their ground state, 4 runs (18 atoms): from 50 s (60 k-points) to 2.9 min (216 k-points) on 16 vCPUs (AMD EPYC), summing to 8.5 min.", "Together these used 3.0 vCPU-hours."]}}